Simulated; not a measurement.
{"formula": "W2SeS3", "space_group": "P-6m2", "property": "spontaneous polarisation and its reversal", "method": {"name": "the symmetry of the structure as r²SCAN+rVV10 relaxed it, within 0.03 Å", "program": "dft", "known_error": "A shallow polar well can be lost in this method, as that of SbSI, a real ferroelectric, was in our tests."}, "notes": ["The values leave out spin–orbit coupling.", "The remaining notes are on the crystal's structure and ground state.", "With spin–orbit coupling a gap in r²SCAN+rVV10 is usually too narrow, so it needn't be nearer the real one than the gap without."], "caution": "The crystal's structure or ground state is in some doubt; see the notes after the results.", "structure": {"cell": {"a": 3.2, "c": 25.322}, "sites": [["W", "1a", 0, 0, 0], ["W", "1b", 0, 0, 0.5], ["W", "2h", "1/3", "2/3", 0.2457], ["Se", "2h", "1/3", "2/3", 0.4328], ["S", "2g", 0, 0, 0.1844], ["S", "2g", 0, 0, 0.307], ["S", "2h", "1/3", "2/3", 0.0613]], "relaxed_in": "r²SCAN+rVV10", "starting_structure": "a calculated one from the Alexandria database"}, "values": {"spontaneous_polarisation_μC_per_cm2": 0}, "ground_state": {"method": "r²SCAN+rVV10", "program": "dft", "energy_above_hull_meV_per_atom": 10, "magnetic_order": "none"}, "notes_on_the_results": {"notes": ["The polar starting structure relaxes into one that isn't polar, and so has nothing to reverse.", "The remaining notes are on the crystal's structure and ground state.", "The crystal's relaxation began in space group P3m1 with 12 atoms in the primitive cell, and ended within 0.03 Å of the higher symmetry of space group P-6m2.", "At its size, the gap in r²SCAN+rVV10 is typically 20 to 40% too narrow, by our tests, and can be under half the real one."]}}